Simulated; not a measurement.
{"formula": "LuMnO3", "space_group": "P6_3cm", "property": "band gap and magnetic moments under pressure", "method": {"name": "r²SCAN+U (U = 1.7 eV on Mn), from cells of slightly less and more volume with the shape and atoms relaxed, at 0 K", "program": "dft", "known_error": "In our tests of r²SCAN on nine mostly stiff crystals without moments, the gap's dE/d ln V was on average 1.0 eV from the measured one and its dE/dP 7 meV per GPa, though a soft crystal's error per GPa can be many times that, and those tests say nothing of a magnet's slopes."}, "notes": ["The remaining notes are on the crystal's structure and ground state.", "In our tests on oxides, the gap in r²SCAN with a U missed measured ones by 0.5 eV on average, and was about as often too wide as too narrow.", "r²SCAN+U can choose the wrong magnetic order, or give one to a crystal that really has none."], "caution": "The crystal's structure or ground state is in some doubt; see the notes after the results.", "structure": {"cell": {"a": 6.03, "c": 11.391}, "sites": [["Lu", "2a", 0, 0, 0], ["Lu", "4b", "1/3", "2/3", 0.0462], ["Mn", "6c", 0.3335, 0, 0.2762], ["O", "2a", 0, 0, 0.3022], ["O", "4b", "1/3", "2/3", 0.2541], ["O", "6c", 0.304, 0, 0.1117], ["O", "6c", 0.3624, 0, 0.4403]], "relaxed_in": "r²SCAN+U (U = 1.7 eV on Mn)", "starting_structure": "a measured one from the Crystallography Open Database"}, "values": {"gap_slope_with_pressure_meV_per_GPa": 10.3, "gap_slope_with_log_volume_eV": -1.78, "least_direct_gap_slope_with_log_volume_eV": -1.78, "log_moment_slope_with_log_volume": 0.3, "hydrostatic_bulk_modulus_GPa": 172}, "ground_state": {"method": "r²SCAN+U", "program": "dft", "energy_above_hull_meV_per_atom": 0, "band_gap_eV": 1.31, "magnetic_order": "ferrimagnetic", "kind_of_order_is_decided_in_this_method": false}, "notes_on_the_results": {"notes": ["With 2% less and more volume (steps of 0.02 in ln V), and the shape and atoms relaxed, in the same magnetic order, the pressure changes by +3.59 and −3.30 GPa, which is a bulk modulus of 172 GPa. Each 1% of volume changes a by 0.41% and c by 0.19%.", "The r²SCAN+U gap changes by +36 meV when squeezed and by −36 meV when stretched, so dE/d ln V is −1.78 eV and dE/dP is 10.3 meV per GPa.", "The gap stays direct, so the least direct gap has nearly the same slope.", "The integral of the spin density's size, which is 0.82 μB per atom, changes by −0.60% when squeezed and by +0.61% when stretched, so d ln m/d ln V is 0.30. The net moment doesn't change.", "The remaining notes are on the crystal's structure and ground state.", "The magnetic order is undecided, since the lowest states are too close to rank with confidence.", "The gap depends on the order: in r²SCAN+U and on the same k-points, another state, with opposed spins and no net moment, has a gap that is 0.07 eV wider."]}, "run_times": {"this_property": ["r²SCAN+U relaxation in a fixed cell, 6 runs (30 atoms, 108 k-points, spin-polarised): from 58 s (2 steps) to 4.9 min (5 steps) on 16 vCPUs, summing to 14 min.", "r²SCAN+U single point with band energies, 3 runs (30 atoms, 108 k-points, bands at 53 k-points, spin-polarised): 2.1 to 2.8 min each on 16 vCPUs (Intel Xeon), summing to 7.0 min.", "Together these used 5.7 vCPU-hours."]}}